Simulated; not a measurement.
{"formula": "NaAt·2H2O", "space_group": "P-1", "property": "electric field gradients and quadrupole couplings", "method": {"name": "r²SCAN+rVV10", "program": "dft", "known_error": "In our tests on 74 crystals, 83 quadrupole couplings of various elements lay typically 10% from the measured ones, and within 25% four times in five, though small ones can be far off."}, "notes": ["The gradients are for atoms at rest. Vzz is the tensor's principal value of largest size. A coupling is the size of eQVzz/h, for the isotope's tabulated quadrupole moment Q (Stone, IAEA, INDC(NDS)-0833, 2021). A site's number counts its element's sites in the structure's order.", "Spin–orbit coupling is left out, which can move the gradients at and beside At. In our tests it moved some heavy elements' by next to nothing, and Bi's in Bi₂Se₃ by over half.", "We haven't compared a gradient at At with measurement, so the known error doesn't cover it.", "Our tests had no ²H. Where water or a CH₃, NH₃ or NH₄ group turns, a measured coupling is an average, and can be far smaller.", "The remaining notes are on the crystal's structure and ground state.", "Nearly all the compounds of At from which the hull is built are copies of like elements' compounds, so a missing competing phase is likelier than usual.", "Spin–orbit coupling, left out unless a result names it, is strong in At. In our r²SCAN tests it raised four astatides' formation energies by 0.2 eV per At atom, lowered KAtF₄'s by as much, and narrowed the astatides' gaps by up to 0.9 eV.", "The gap in r²SCAN+rVV10 is typically 20 to 30% too narrow, by our tests.", "With spin–orbit coupling a gap in r²SCAN+rVV10 is usually too narrow, so it needn't be nearer the real one than the gap without."], "structure": {"cell": {"a": 5.896, "b": 7.218, "c": 7.253, "alpha": 109.75, "beta": 98.62, "gamma": 114.21}, "sites": [["Na", "2i", 0.1834, 0.3642, 0.0162], ["O", "2i", 0.2136, 0.7147, 0.2092], ["O", "2i", 0.3828, 0.5139, 0.7954], ["H", "2i", 0.2016, 0.7527, 0.3484], ["H", "2i", 0.2925, 0.3934, 0.6539], ["H", "2i", 0.3792, 0.8409, 0.2274], ["H", "2i", 0.3455, 0.6314, 0.7875], ["At", "2i", 0.1276, 0.8741, 0.7198]], "relaxed_in": "r²SCAN+rVV10", "starting_structure": "a guess, made by putting other elements into another crystal's structure, with its cell estimated from like compounds, by learned potentials and a fit to DFT's volumes"}, "values": {"sites": {"Na": {"Vzz_1e21_V_per_m2": -0.86, "asymmetry": 0.19, "Vzz_axis": "towards a neighbouring O", "isotope": "23Na", "quadrupole_coupling_size_MHz": 2.17, "highest_NQR_line_MHz": 1.09}, "O1": {"Vzz_1e21_V_per_m2": -14.7, "asymmetry": 0.79, "isotope": "17O", "quadrupole_coupling_size_MHz": 9.08, "highest_NQR_line_MHz": 2.49}, "O2": {"Vzz_1e21_V_per_m2": -14.7, "asymmetry": 0.79, "isotope": "17O", "quadrupole_coupling_size_MHz": 9.11, "highest_NQR_line_MHz": 2.5}, "H1": {"Vzz_1e21_V_per_m2": 3.86, "asymmetry": 0.12, "isotope": "2H", "quadrupole_coupling_size_MHz": 0.267, "highest_NQR_line_MHz": 0.208}, "H2": {"Vzz_1e21_V_per_m2": 3.95, "asymmetry": 0.11, "isotope": "2H", "quadrupole_coupling_size_MHz": 0.273, "highest_NQR_line_MHz": 0.213}, "H3": {"Vzz_1e21_V_per_m2": 3.84, "asymmetry": 0.13, "isotope": "2H", "quadrupole_coupling_size_MHz": 0.265, "highest_NQR_line_MHz": 0.207}, "H4": {"Vzz_1e21_V_per_m2": 3.8, "asymmetry": 0.12, "isotope": "2H", "quadrupole_coupling_size_MHz": 0.263, "highest_NQR_line_MHz": 0.205}, "At": {"Vzz_1e21_V_per_m2": 8.31, "asymmetry": 0.71}}}, "ground_state": {"method": "r²SCAN+rVV10", "program": "dft", "energy_above_hull_meV_per_atom": 0, "magnetic_order": "none"}, "run_times": {"this_property": ["r²SCAN+rVV10 single point with electric field gradients (16 atoms, 175 k-points): 16 s on 16 vCPUs (Intel Xeon)."]}}